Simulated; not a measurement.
{"formula": "VOCl3", "space_group": "Pnma", "property": "Bader charges", "method": {"name": "r²SCAN+rVV10, with Bader's analysis of the density", "program": "our DFT code", "known_error": "In our tests on over 100 crystals, our DFT code's and VASP's mean charges of an element differed by 0.01 e in the median, and by about 0.3 e at most, in perchlorates, where our DFT code's match a calculation with all the electrons."}, "notes": ["A Bader charge is not an oxidation state: in a salt it's usually smaller, and in an alloy it also counts how the atoms share the space.", "Our own script averages the atoms' charges, and gives any maximum of the density on a bond between two like atoms of a non-metal or metalloid to those atoms.", "The remaining notes are on the crystal's structure and ground state.", "In a crystal of molecules, the gap in r²SCAN+rVV10 was typically 35 to 45% narrower than by G₀W₀ in our tests."], "values": {"mean_charges_e": {"V": 2.03, "O": -0.7, "Cl": -0.44}, "mean_basin_volumes_Å3": {"V": 8.6, "O": 18.5, "Cl": 32.2}}, "structure": {"cell": {"a": 4.828, "b": 9.109, "c": 11.241}, "sites": [["V", "4c", 0.1331, 0.25, 0.0448], ["O", "4c", 0.3094, 0.25, 0.4513], ["Cl", "4c", 0.2557, 0.25, 0.8623], ["Cl", "8d", 0.2294, 0.5555, 0.6327]], "relaxed_in": "r²SCAN+rVV10", "starting_structure": "a calculated one from the Materials Project"}, "ground_state": {"method": "r²SCAN+rVV10", "program": "our DFT code", "energy_above_hull_meV_per_atom": 7, "magnetic_order": "none"}, "notes_on_the_results": {"notes": ["The remaining notes are on the crystal's structure and ground state.", "The crystal lies 7 meV per atom above another structure of this formula, one built by analogy with a form of NbOCl₃, in space group P-42_1m."]}, "run_times": {"this_property": ["Our DFT code, r²SCAN+rVV10 single point with Bader charges (20 atoms, 84 k-points): 20 s on 16 vCPUs (AMD EPYC)."]}}